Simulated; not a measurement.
{"formula": "Rh2SnBi", "space_group": "Pmc2_1", "property": "Mössbauer parameters", "of": {"nucleus": "119Sn"}, "method": {"name": "r²SCAN", "program": "dft", "known_error": "In our tests its isomer shifts missed 27 measured ones by 0.12 mm/s on average, and its splittings were typically a quarter off, and too large for tin(II)."}, "notes": ["The parameters are for atoms at rest. Velocities are for the γ ray of 23.87 keV. The splitting has the sign of eQVzz, for the excited level's tabulated quadrupole moment Q of −132 mb (Stone, IAEA, INDC(NDS)-0833, 2021).", "The isomer shift is against CaSnO₃ or SnO₂, from the density at the nucleus by a straight line that is fitted to the measured shifts of 27 sites. How well it ranks similar crystals hasn't been tested.", "Spin–orbit coupling is left out, which can move the gradients at and beside Sn and Bi. In our tests it moved some heavy elements' by next to nothing, and Bi's in Bi₂Se₃ by over half."], "structure": {"cell": {"a": 3.97, "b": 6.698, "c": 5.887}, "sites": [["Rh", "2a", 0, 0.0473, 0], ["Rh", "2b", 0.5, 0.4603, 0.0091], ["Sn", "2a", 0, 0.3423, 0.2957], ["Bi", "2b", 0.5, 0.1645, 0.7027]], "relaxed_in": "r²SCAN", "starting_structure": "a calculated one from the Open Quantum Materials Database"}, "values": {"sites": {"Sn": {"isomer_shift_mm_per_s": 1.79, "quadrupole_splitting_mm_per_s": -1.02, "Vzz_1e21_V_per_m2": 11.6, "asymmetry": 0.57, "Vzz_axis": "at 89° to its shortest bond (to Rh)"}}}, "ground_state": {"method": "r²SCAN", "program": "dft", "energy_above_hull_meV_per_atom": 0, "magnetic_order": "none"}, "notes_on_the_results": {"notes": ["By Löwdin's projections, Sn's valence shell holds 1.43 s and 2.56 p electrons, of which the p orbital along the axis of Vzz holds 0.79 electrons, and the two across it 0.88 each on average. These counts move charge from anions to cations, so they compare only between sites with like neighbours, and to about 0.03 electron. In our tests an imbalance of under 0.2 electron followed the gradient poorly. In a few test crystals an s electron was worth about +3.6 mm/s of shift, and a p electron −0.4."]}, "run_times": {"this_property": ["r²SCAN single point with electric field gradients, 2 runs (8 atoms): 24 s (1,176 k-points) and 49 s (2,520 k-points) on 16 vCPUs (Intel Xeon).", "r²SCAN single point (8 atoms, 540 k-points): 70 s on 4 vCPUs (Intel Xeon).", "Together these used 24 vCPU-minutes."]}}